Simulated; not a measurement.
{"formula": "C14H28Co3N6O20P4", "space_group": "P-1", "property": "Bader charges", "method": {"name": "r²SCAN+rVV10, with Bader's analysis of the density", "program": "our DFT code", "known_error": "In our tests on over 100 crystals, our DFT code's and VASP's mean charges of an element differed by 0.01 e in the median, and by about 0.3 e at most, in perchlorates, where our DFT code's match a calculation with all the electrons."}, "notes": ["Sites are numbered by element in the order of the structure's list, and are given only where an element's atoms differ by 0.05 e or more.", "A Bader charge is not an oxidation state: in a salt it's usually smaller, and in an alloy it also counts how the atoms share the space.", "Our own script averages the atoms' charges, and gives any maximum of the density on a bond between two like atoms of a non-metal or metalloid to those atoms.", "The remaining notes are on the crystal's structure and ground state.", "Without a U, the gap in r²SCAN+rVV10 of a compound with moments on an open d shell can be several times too narrow.", "r²SCAN+rVV10 can choose the wrong magnetic order, or give one to a crystal that really has none."], "values": {"mean_charges_e": {"N": -1.29, "H": 0.35, "Co": 1.43, "C": 0.51, "P": 3.65, "O": -1.41}, "charges_of_unlike_sites_e": {"N1": -1.37, "N2": -1.34, "N3": -1.16, "H1": 0.06, "H2": 0.1, "H3": 0.58, "H4": 0.09, "H5": 0.09, "H6": 0.51, "H7": 0.64, "H8": 0.2, "H9": 0.52, "H10": 0.19, "H11": 0.62, "H12": 0.19, "H13": 0.5, "H14": 0.64, "C1": 0.34, "C2": -0.66, "C3": 0.32, "C4": 1.11, "C5": 0.39, "C6": 0.36, "C7": 1.73, "O1": -1.52, "O2": -1.17, "O3": -1.52, "O4": -1.53, "O5": -1.51, "O6": -1.54, "O7": -1.26, "O8": -1.26, "O9": -1.53, "O10": -1.25}, "mean_basin_volumes_Å3": {"N": 12.8, "H": 3.9, "Co": 9.3, "C": 8.8, "P": 3.4, "O": 15.8}}, "structure": {"cell": {"a": 6.417, "b": 8.969, "c": 12.426, "alpha": 75.86, "beta": 80.57, "gamma": 79.67}, "sites": [["N", "2i", -0.0218, 0.33, 0.3566], ["N", "2i", 0.0443, 0.4249, 0.6531], ["N", "2i", 0.2549, 0.5853, 0.9447], ["H", "2i", 0.0303, 0.5075, 0.8738], ["H", "2i", 0.1218, 0.214, 0.6109], ["H", "2i", 0.0425, 0.2147, 0.354], ["H", "2i", 0.1659, 0.3638, 0.9727], ["H", "2i", 0.1543, 0.7144, 0.3804], ["H", "2i", 0.1946, 0.6994, 0.9114], ["H", "2i", 0.2478, 0.1745, 0.8246], ["H", "2i", 0.2614, 0.4292, 0.3478], ["H", "2i", 0.2984, 0.5851, 0.023], ["H", "2i", 0.3539, 0.6819, 0.6404], ["H", "2i", 0.274, 0.1797, 0.1153], ["H", "2i", 0.383, 0.3624, 0.6518], ["H", "2i", 0.3896, 0.5473, 0.8951], ["H", "2i", 0.4808, 0.8441, 0.9233], ["Co", "1a", 0, 0, 0], ["Co", "2i", 0.4368, 0.0233, 0.2883], ["C", "2i", 0.0107, 0.7276, 0.3403], ["C", "2i", 0.0462, 0.8259, 0.2202], ["C", "2i", 0.0899, 0.4842, 0.9546], ["C", "2i", 0.091, 0.4428, 0.3503], ["C", "2i", 0.2341, 0.6095, 0.6447], ["C", "2i", 0.2493, 0.4545, 0.6501], ["C", "2i", 0.476, 0.0893, 0.4923], ["P", "2i", 0.0244, 0.9708, 0.767], ["P", "2i", 0.3198, 0.7848, 0.145], ["O", "2i", 0.0226, 0.1294, 0.114], ["O", "2i", 0.0941, 0.193, 0.854], ["O", "2i", 0.1132, 0.0513, 0.3151], ["O", "2i", 0.258, 0.9482, 0.7243], ["O", "2i", 0.2924, 0.8849, 0.0265], ["O", "2i", 0.3719, 0.6129, 0.1442], ["O", "2i", 0.4108, 0.1935, 0.1344], ["O", "2i", 0.3981, 0.1654, 0.4053], ["O", "2i", 0.4717, 0.8409, 0.2041], ["O", "2i", 0.5175, 0.1461, 0.5678]], "relaxed_in": "r²SCAN+rVV10", "starting_structure": "a measured one from the Crystallography Open Database"}, "ground_state": {"method": "r²SCAN+rVV10", "program": "our DFT code", "energy_above_hull_meV_per_atom": 176, "magnetic_order": "antiferromagnetic"}, "run_times": {"this_property": ["Our DFT code, r²SCAN+rVV10 single point with Bader charges (150 atoms, 36 k-points, spin-polarised): 20 min on 16 vCPUs (AMD EPYC)."]}}